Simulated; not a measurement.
{"formula": "Sc3GaO6", "space_group": "R-3", "property": "dielectric response", "method": {"name": "r²SCAN perturbation theory, at 0 K", "program": "dft", "known_error": "In our tests against measurements, in r²SCAN, electronic permittivities under 5, in transition metals' compounds, were typically 10% off (4 crystals), and static ones under 20 were 4% off (85, mostly measured at room temperature)."}, "notes": ["The indices and the reflectance, at normal incidence, hold well below the gap and above the vibrations, and the polarisability is by Clausius and Mossotti's relation. A single permittivity is a mean over directions, and the single index and the reflectance follow from the mean electronic permittivity. The principal indices are listed lowest first, and the birefringence is their spread.", "Tensors have x along a and y in the plane of a and b, and a Born tensor is that of the atom at its site's listed position, with a row for each direction of the field. An element's sites are numbered in the structure's order.", "The listed frequencies are harmonic, at Γ and transverse, with each degenerate set given once. Stability away from Γ wasn't calculated.", "The remaining notes are on the crystal's structure and ground state.", "The gap in r²SCAN is typically 20 to 30% too narrow, by our tests."], "caution": "The crystal's structure or ground state is in some doubt; see the notes after the results.", "structure": {"cell": {"a": 8.772, "c": 10.228}, "sites": [["Sc", "18f", 0.0421, 0.2674, 0.2057], ["Ga", "3a", 0, 0, 0], ["Ga", "3b", 0, 0, 0.5], ["O", "18f", 0.0253, 0.2076, 0.4006], ["O", "18f", 0.0272, 0.1867, 0.8791]], "relaxed_in": "r²SCAN", "starting_structure": "a calculated one from the Alexandria database"}, "values": {"static_permittivity": 13.9, "electronic_permittivity": 4.18, "ionic_permittivity": 9.75, "refractive_index": 2.04, "principal_refractive_indices": [2.034, 2.049, 2.049], "birefringence": 0.015, "reflectance_below_the_gap": 0.118, "electronic_polarisability_Å3_per_formula_unit": 14.0, "static_permittivity_tensor": [[14.4, 0, 0], [0, 14.4, 0], [0, 0, 12.9]], "electronic_permittivity_tensor": [[4.2, 0, 0], [0, 4.2, 0], [0, 0, 4.14]], "born_charges_e": [{"site": "Sc", "mean": 3.67, "tensor": [[4.02, 0.06, 0.13], [0.08, 3.4, 0.07], [0.13, -0.18, 3.59]]}, {"site": "Ga1", "mean": 3.29, "tensor": [[3.08, -0.03, 0], [0.03, 3.08, 0], [0, 0, 3.72]]}, {"site": "Ga2", "mean": 3.39, "tensor": [[3.64, 0.16, 0], [-0.16, 3.64, 0], [0, 0, 2.88]]}, {"site": "O1", "mean": -2.38, "tensor": [[-2.13, -0.12, -0.01], [-0.06, -2.1, 0.23], [0.09, 0.29, -2.9]]}, {"site": "O2", "mean": -2.4, "tensor": [[-2.65, 0.05, -0.09], [0.01, -2.77, 0.16], [-0.1, 0.12, -1.79]]}], "infrared_active_frequencies_cm-1": [149, 155, 196, 230, 240, 280, 316, 346, 357, 361, 378, 386, 405, 413, 439, 461, 510, 552, 642, 646], "permittivity_that_each_adds": [0.01, 0.04, 0.05, 0.02, 0.0, 0.01, 1.83, 0.4, 1.46, 0.3, 0.84, 2.16, 0.77, 0.16, 1.06, 0.42, 0.11, 0.07, 0.03, 0.03], "other_optical_frequencies_cm-1": [220, 238, 257, 265, 303, 319, 339, 345, 392, 405, 408, 441, 447, 482, 534, 624, 663, 693], "highest_polar_longitudinal_frequency_cm-1": 726}, "ground_state": {"method": "r²SCAN", "program": "dft", "energy_above_hull_meV_per_atom": 11, "magnetic_order": "none"}, "notes_on_the_results": {"notes": ["Of the 9.75 that the ions add to the mean permittivity, 2.16 comes from the vibration at 386 cm⁻¹ (kinetic energy 75% O and 23% Sc), 1.83 from that at 316 cm⁻¹ (58% O and 37% Sc) and 1.46 from that at 357 cm⁻¹ (44% Sc, 39% O and 17% Ga). The polar vibrations' mean frequency, weighted by what each adds and taken over inverse squares, is 371 cm⁻¹.", "The lowest optical vibration's kinetic energy is 44% Sc, 35% Ga and 21% O, and the highest one's 97% O.", "The structure's symmetry forbids piezoelectricity.", "The remaining notes are on the crystal's structure and ground state.", "Learned potentials relaxed some other structures of this formula and put them higher, and DFT didn't calculate them, so one may still be lower."]}, "run_times": {"this_property": ["r²SCAN DFPT Γ-point phonons, permittivity and Born charges with their ground state (20 atoms, 54 k-points): 6.9 min on 16 vCPUs (Intel Xeon)."]}}